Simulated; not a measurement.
{"formula": "Hf2TaNb5", "space_group": "I4/mmm", "property": "Bader charges", "method": {"name": "r²SCAN, with Bader's analysis of the density", "program": "our DFT code", "known_error": "In our tests on over 100 crystals, our DFT code's and VASP's mean charges of an element differed by 0.01 e in the median, and by about 0.3 e at most, in perchlorates, where our DFT code's match a calculation with all the electrons."}, "notes": ["Sites are numbered by element in the order of the structure's list, and are given only where an element's atoms differ by 0.05 e or more.", "A Bader charge is not an oxidation state: in a salt it's usually smaller, and in an alloy it also counts how the atoms share the space.", "Our own script averages the atoms' charges, and gives any maximum of the density on a bond between two like atoms of a non-metal or metalloid to those atoms.", "Electrons between the atoms, as in an electride, count as an atom's unless the density has a maximum there.", "The values leave out spin–orbit coupling."], "structure": {"cell": {"a": 4.713, "c": 13.73}, "sites": [["Hf", "4e", 0, 0, 0.2481], ["Ta", "2a", 0, 0, 0], ["Nb", "2b", 0, 0, 0.5], ["Nb", "8g", 0, 0.5, 0.1143]], "relaxed_in": "r²SCAN", "starting_structure": "a calculated one from the Alexandria database"}, "values": {"mean_charges_e": {"Hf": 0.65, "Ta": -0.24, "Nb": -0.21}, "charges_of_unlike_sites_e": {"Nb1": 0.0, "Nb2": -0.27}, "mean_basin_volumes_Å3": {"Hf": 18.0, "Ta": 19.2, "Nb": 19.5}}, "ground_state": {"method": "r²SCAN", "program": "our DFT code", "energy_above_hull_meV_per_atom": 57, "magnetic_order": "none"}, "run_times": {"this_property": ["Our DFT code, r²SCAN single point with Bader charges (8 atoms, 576 k-points): 34 s on 4 vCPUs (AMD EPYC)."]}}